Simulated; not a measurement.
{"formula": "FeRh4CuIn2", "space_group": "P4/mmm", "property": "magnetic moments under pressure", "method": {"name": "r²SCAN, from cells of slightly less and more volume with the shape and atoms relaxed, at 0 K", "program": "dft", "known_error": "In our tests of r²SCAN on three strongly magnetic metals, the net moment's fall with pressure was within 12% of the measured one in two of them, but three times too small in YFe₂, and in 29 crystals whose d ln m/d ln V was 1 or more, another meta-GGA found no magnetic order in half, and typically differed by a factor of two in the rest."}, "notes": ["The remaining notes are on the crystal's structure and ground state.", "r²SCAN puts the magnetic metals Cr, Fe and Co too low in energy beside many of their compounds, so one that has been made can seem unstable, most of all where that element is among its competing phases.", "r²SCAN can give a metal moments that are too large, or that the real one lacks, and can choose the wrong order."], "structure": {"cell": {"a": 4.365, "c": 6.199}, "sites": [["Fe", "1a", 0, 0, 0], ["Rh", "4i", 0, 0.5, 0.2475], ["Cu", "1d", 0.5, 0.5, 0.5], ["In", "1b", 0, 0, 0.5], ["In", "1c", 0.5, 0.5, 0]], "relaxed_in": "r²SCAN", "starting_structure": "a calculated one from the Open Quantum Materials Database"}, "values": {"log_moment_slope_with_log_volume": 0.34, "hydrostatic_bulk_modulus_GPa": 189}, "ground_state": {"method": "r²SCAN", "program": "dft", "energy_above_hull_meV_per_atom": 24, "magnetic_order": "ferromagnetic"}, "notes_on_the_results": {"notes": ["With 2% less and more volume (steps of 0.02 in ln V), and the shape and atoms relaxed, in the same magnetic order, the pressure changes by +3.96 and −3.58 GPa, which is a bulk modulus of 189 GPa. Each 1% of volume changes a by 0.32% and c by 0.35%.", "The integral of the spin density's size, which is 0.70 μB per atom, changes by −0.68% when squeezed and by +0.67% when stretched, so d ln m/d ln V is 0.34. The net moment changes by −0.015 and +0.014 μB per formula unit."]}, "run_times": {"this_property": ["r²SCAN relaxation in a fixed cell, 5 runs (8 atoms, 720 k-points, spin-polarised): from 9 s (2 steps) to 19 s (3 steps) on 16 vCPUs (AMD EPYC), summing to 64 s."]}}